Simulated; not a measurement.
{"material": "amorphous SiO₂/largely crystalline HfO₂ with an oxide layer of 75% Na and 25% Dy", "family": "dipole layers between amorphous silica and largely crystalline hafnia", "design": {"dopant": "Na", "codopant": "Dy", "share": 25}, "added_cations_1e14_per_cm2": {"Dy": 1.81, "Na": 5.44}, "method": "Learned potentials made this structure. NEP89 quenched the two films, and PET-MAD relaxed them, and then, with every mass set to 25 u, melted the middle of the stack at 5000 K, held it at 3200 K for 4.5 ps, cooled it to 1400 K in 9 ps and then to 100 K, and relaxed it. r²SCAN in our DFT code at 500 eV (PAW, Γ point, dipole correction) then relaxed it for up to 12 steps, towards 0.12 eV/Å. Atoms tagged 0 stayed where the potentials put them, and those tagged 2 moved as one body. The undoped stacks' and crystalline oxides' values were calculated beforehand in our DFT code, with the same PAW files. A threshold shift is the vacuum step of a blank, which is the same stack with a layer of HfO₂, less this stack's. The learned potential is poor for open 4f shells, so it melted Y in place of Dy, and only the DFT relaxation tells the two apart. There Dy is trivalent, with its 4f electrons held in the core, so their levels are left out of the gap.", "check_against_measurements": "This method missed its check: for six elements, differences between mean shifts were 0.32 V off, where 0.25 was allowed and predicting no change gives 0.44. That supports a large change's direction, and not its size. The other quantities are unchecked. Measured with Dy alone, in other stacks: about −0.25 V from a 1 nm cap, of which an unknown share reached the interface (Van Elshocht et al., Journal of Vacuum Science and Technology B 27, 209, 2009). No measured shift was compared for Na.", "limits": "There is no silicon channel, gate metal or fixed charge, and the layer was put at the interface by hand. The potentials have no explicit long-range electrostatics. PET-MAD's energies favour large dipoles more than r²SCAN's do, so it probably exaggerates differences between layers. The slab's free faces can set its gap. The melt's height is fixed by an assumed volume for each oxide, which the added thickness mostly repeats.", "note": "This is one small glass. Its step scatters from glass to glass by 0.6 to 1.2 V, depending on the layer, so only the mean of many is a prediction. A state's shares are as our DFT code divides it among the atoms, and another division would give other shares.", "caution": "Some of these results are doubtful; see the notes after them.", "zero_of_the_shifts": "The blank only adds HfO₂ to HfO₂, which should shift nothing, yet its vacuum step lies 0.26 ± 0.05 V from that of the stack with no layer, for an unknown cause. So the zero of these shifts is unsure by about that much, and those from the blank were mostly more negative than the measured ones.", "threshold_shift_of_all_cells_V": {"mean": -1.34, "standard_error": 0.082, "cells": 127, "mean_from_the_stack_with_no_layer": -1.087}, "r2SCAN": {"vacuum_step_hafnia_less_silica_eV": -0.358, "slab_gap_eV": 4.329, "highest_filled_state_shares": {"O": 0.95, "Si": 0.0, "Hf": 0.03, "Na": 0.01, "Dy": 0.0}, "lowest_empty_state_shares": {"O": 0.54, "Si": 0.05, "Hf": 0.26, "Na": 0.1, "Dy": 0.05}, "threshold_shift_V": -0.416, "largest_force_left_eV_per_angstrom": 0.095, "dopants": {"Dy": {"effective_coordination_number": 4.84, "oxygen_bond_angstrom": 2.255, "share_of_its_oxygens_on_Si": 0.7, "share_of_its_oxygens_on_Hf": 0.3}, "Na": {"effective_coordination_number": 4.73, "oxygen_bond_angstrom": 2.423, "share_of_its_oxygens_on_Si": 0.57, "share_of_its_oxygens_on_Hf": 0.5}}, "Si_O_Si_bridges": 43, "oxygens_on_one_Si": 10, "O_O_bonds": 0}, "structure_from_the_learned_potentials": {"cell_angstrom": [10.5, 10.5, 29.0], "elements": "O O O O O O Si O O O O Si O Si O O O O O O Si Si O O O Si O O Si Si O O Si O O O Si Si O O O Si O Si O Si O O O O O Si Si Si O O Si Si O Si O Si O Si O O O Si O O O Si O O O Hf O O O Hf Hf Hf O O O Hf Hf O O O O O O O O O O O Hf O O Hf O Hf O Hf O O Hf Hf O O Hf O O Hf Hf Hf O O O O O Hf Hf Hf O O O O O O Hf O O O Hf Hf O O Hf Hf O O O Na Na O Na O Na Dy O Dy O Na Na O", "tags": "10001101011011010100010001101011110100110100101110011000110110110010001012112222121121221212222111111221211221212112211222212111121221121112221211111111111111", "positions_angstrom": [[3.622, 2.141, 13.725], [0.661, 9.747, 8.455], [6.392, 0.08, 6.19], [7.056, 6.276, 8.08], [9.259, 1.568, 12.124], [6.604, 4.405, 9.963], [3.548, 4.322, 8.702], [1.268, 1.552, 12.909], [1.014, 5.761, 5.832], [4.519, 8.131, 14.933], [6.668, 8.103, 13.702], [2.032, 4.522, 6.131], [4.221, 8.553, 12.271], [7.592, 9.024, 9.911], [0.21, 8.219, 6.337], [8.676, 2.146, 9.732], [8.786, 9.761, 7.18], [3.522, 5.29, 9.965], [6.623, 9.384, 8.604], [3.448, 2.837, 9.349], [7.683, 5.137, 9.011], [5.176, 8.776, 13.605], [4.848, 4.446, 7.732], [6.923, 8.059, 6.254], [3.56, 4.6, 5.479], [9.877, 6.956, 9.679], [4.965, 4.44, 12.006], [0.083, 6.417, 8.243], [1.646, 9.95, 9.745], [8.781, 2.547, 8.204], [9.032, 8.388, 9.44], [2.909, 6.353, 12.135], [2.178, 2.822, 13.353], [3.987, 0.526, 15.751], [0.452, 0.403, 6.077], [0.047, 6.996, 11.115], [10.4, 6.648, 6.633], [6.131, 1.59, 6.757], [2.225, 8.681, 10.614], [0.61, 9.302, 15.419], [1.228, 3.154, 5.682], [2.706, 7.972, 12.022], [7.602, 1.926, 7.317], [0.953, 1.858, 6.643], [10.218, 9.874, 12.96], [5.069, 4.354, 6.126], [8.69, 5.864, 10.033], [6.925, 8.047, 10.953], [6.79, 2.426, 11.603], [2.431, 1.623, 7.252], [10.278, 2.245, 7.697], [0.137, 0.71, 12.176], [8.04, 1.526, 11.065], [3.51, 1.493, 8.445], [5.62, 2.829, 5.805], [5.017, 1.381, 7.911], [0.273, 8.706, 13.948], [6.51, 4.079, 11.577], [8.871, 6.285, 6.147], [3.501, 4.947, 11.552], [0.74, 0.372, 10.707], [7.275, 6.494, 6.488], [7.51, 4.929, 12.475], [4.72, 1.177, 14.478], [2.263, 4.556, 7.743], [8.531, 4.134, 8.072], [7.595, 0.007, 10.698], [10.399, 9.663, 7.009], [6.222, 5.468, 5.733], [3.064, 0.186, 9.254], [1.768, 8.286, 13.31], [7.186, 9.444, 7.069], [9.84, 1.137, 17.522], [4.03, 10.232, 23.509], [1.402, 3.598, 18.035], [9.184, 8.229, 19.389], [9.266, 2.586, 21.507], [7.526, 7.792, 23.463], [7.532, 10.235, 23.511], [5.777, 3.833, 23.091], [5.618, 2.548, 19.434], [7.529, 1.175, 21.986], [7.491, 1.645, 19.762], [8.074, 3.178, 17.319], [4.028, 2.539, 23.458], [2.261, 2.318, 19.33], [4.032, 6.419, 21.985], [9.279, 0.055, 21.697], [4.049, 6.659, 19.892], [4.027, 4.982, 23.517], [9.657, 5.982, 17.162], [2.272, 2.579, 21.506], [0.532, 4.979, 23.521], [9.274, 7.833, 21.506], [5.781, 0.056, 21.694], [9.282, 8.894, 17.524], [9.48, 4.306, 19.159], [4.382, 4.299, 16.533], [0.577, 5.366, 18.321], [7.784, 6.623, 19.557], [3.804, 3.743, 19.422], [5.782, 9.084, 23.083], [5.775, 2.583, 21.503], [4.21, 5.324, 18.259], [7.527, 4.984, 23.521], [9.263, 2.323, 19.078], [5.781, 9.255, 17.438], [0.522, 2.537, 23.462], [9.276, 3.834, 23.096], [5.821, 8.167, 19.318], [5.781, 5.304, 21.701], [4.077, 9.174, 19.444], [7.529, 6.422, 21.991], [2.488, 9.034, 17.494], [7.509, 9.229, 19.63], [2.283, 9.081, 23.084], [0.533, 6.416, 21.989], [0.512, 9.988, 17.364], [6.142, 4.29, 18.597], [2.288, 7.828, 21.499], [7.522, 2.541, 23.464], [4.036, 7.79, 23.457], [9.28, 5.307, 21.709], [2.374, 7.999, 19.293], [4.029, 1.17, 21.984], [6.163, 3.401, 16.383], [0.535, 6.664, 19.838], [2.241, 1.025, 17.805], [0.474, 1.582, 19.92], [0.538, 7.787, 23.455], [2.419, 3.843, 12.065], [2.281, 5.301, 21.698], [9.28, 9.086, 23.089], [1.423, 3.606, 14.51], [0.622, 9.17, 19.295], [0.53, 10.228, 23.514], [7.963, 5.211, 17.983], [4.058, 10.469, 17.705], [4.044, 1.236, 19.789], [2.277, 0.053, 21.695], [0.528, 1.169, 21.988], [2.278, 3.833, 23.091], [5.96, 2.164, 14.854], [5.782, 7.832, 21.499], [2.387, 6.344, 17.897], [0.755, 5.638, 12.985], [5.114, 10.293, 10.962], [9.795, 7.438, 13.863], [10.027, 2.942, 15.782], [5.505, 1.731, 17.615], [2.694, 2.785, 16.198], [6.333, 7.542, 15.952], [5.265, 10.435, 13.537], [8.208, 6.972, 12.351], [5.656, 6.733, 17.864], [2.495, 7.765, 15.677], [7.588, 0.117, 17.671], [7.03, 5.314, 16.127]]}, "structure_after_r2SCAN": {"cell_angstrom": [10.5, 10.5, 29.0], "elements": "O O O O O O Si O O O O Si O Si O O O O O O Si Si O O O Si O O Si Si O O Si O O O Si Si O O O Si O Si O Si O O O O O Si Si Si O O Si Si O Si O Si O Si O O O Si O O O Si O O O Hf O O O Hf Hf Hf O O O Hf Hf O O O O O O O O O O O Hf O O Hf O Hf O Hf O O Hf Hf O O Hf O O Hf Hf Hf O O O O O Hf Hf Hf O O O O O O Hf O O O Hf Hf O O Hf Hf O O O Na Na O Na O Na Dy O Dy O Na Na O", "tags": "10001101011011010100010001101011110100110100101110011000110110110010001012112222121121221212222111111221211221212112211222212111121221121112221211111111111111", "positions_angstrom": [[3.682, 2.144, 13.594], [0.661, 9.747, 8.455], [6.392, 0.08, 6.19], [7.056, 6.276, 8.08], [9.272, 1.557, 12.106], [6.609, 4.397, 9.954], [3.548, 4.322, 8.702], [1.275, 1.576, 12.899], [1.014, 5.761, 5.832], [4.672, 8.193, 14.859], [6.786, 8.185, 13.583], [2.032, 4.522, 6.131], [4.278, 8.571, 12.213], [7.594, 9.006, 9.908], [0.21, 8.219, 6.337], [8.668, 2.118, 9.72], [8.786, 9.761, 7.18], [3.554, 5.31, 9.944], [6.623, 9.384, 8.604], [3.448, 2.837, 9.349], [7.683, 5.137, 9.011], [5.282, 8.83, 13.511], [4.848, 4.446, 7.732], [6.923, 8.059, 6.254], [3.56, 4.6, 5.479], [9.884, 6.948, 9.674], [4.987, 4.436, 11.993], [0.083, 6.417, 8.243], [1.653, 9.941, 9.738], [8.781, 2.547, 8.204], [9.04, 8.379, 9.434], [2.97, 6.362, 12.12], [2.233, 2.833, 13.284], [4.147, 0.586, 15.636], [0.452, 0.403, 6.077], [0.078, 6.989, 11.094], [10.4, 6.648, 6.633], [6.131, 1.59, 6.757], [2.253, 8.668, 10.58], [0.73, 9.335, 15.344], [1.228, 3.154, 5.682], [2.768, 7.977, 11.986], [7.602, 1.926, 7.317], [0.953, 1.858, 6.643], [10.256, 9.871, 12.926], [5.069, 4.354, 6.126], [8.7, 5.858, 10.028], [6.926, 7.991, 10.905], [6.803, 2.42, 11.587], [2.431, 1.623, 7.252], [10.278, 2.245, 7.697], [0.159, 0.719, 12.161], [8.043, 1.505, 11.062], [3.51, 1.493, 8.445], [5.62, 2.829, 5.805], [5.017, 1.381, 7.911], [0.336, 8.71, 13.909], [6.528, 4.068, 11.567], [8.871, 6.285, 6.147], [3.535, 4.954, 11.528], [0.771, 0.379, 10.698], [7.275, 6.494, 6.488], [7.536, 4.926, 12.445], [4.83, 1.236, 14.345], [2.263, 4.556, 7.743], [8.531, 4.134, 8.072], [7.601, -0.02, 10.704], [10.399, 9.663, 7.009], [6.222, 5.468, 5.733], [3.064, 0.186, 9.254], [1.824, 8.294, 13.26], [7.186, 9.444, 7.069], [10.03, 1.245, 17.382], [4.213, 10.31, 23.357], [1.59, 3.705, 17.907], [9.343, 8.282, 19.235], [9.449, 2.663, 21.355], [7.709, 7.87, 23.311], [7.715, 10.312, 23.359], [5.96, 3.911, 22.939], [5.798, 2.648, 19.28], [7.712, 1.252, 21.834], [7.673, 1.74, 19.603], [8.242, 3.275, 17.141], [4.211, 2.617, 23.306], [2.438, 2.416, 19.186], [4.215, 6.497, 21.833], [9.462, 0.133, 21.545], [4.222, 6.73, 19.742], [4.21, 5.06, 23.365], [9.802, 6.201, 17.09], [2.455, 2.657, 21.354], [0.715, 5.057, 23.369], [9.457, 7.911, 21.354], [5.964, 0.134, 21.542], [9.413, 9.037, 17.404], [9.66, 4.396, 18.979], [4.542, 4.378, 16.375], [0.751, 5.475, 18.156], [7.916, 6.697, 19.41], [3.997, 3.825, 19.277], [5.965, 9.162, 22.931], [5.958, 2.66, 21.351], [4.377, 5.407, 18.104], [7.71, 5.062, 23.369], [9.448, 2.417, 18.943], [5.969, 9.349, 17.325], [0.705, 2.615, 23.31], [9.459, 3.912, 22.944], [5.998, 8.234, 19.189], [5.964, 5.381, 21.549], [4.256, 9.252, 19.32], [7.712, 6.5, 21.839], [2.66, 9.14, 17.381], [7.689, 9.294, 19.52], [2.466, 9.159, 22.932], [0.716, 6.494, 21.836], [0.672, 10.074, 17.267], [6.31, 4.383, 18.425], [2.471, 7.906, 21.347], [7.705, 2.619, 23.312], [4.219, 7.868, 23.305], [9.464, 5.385, 21.557], [2.559, 8.076, 19.156], [4.212, 1.248, 21.832], [6.322, 3.493, 16.215], [0.732, 6.718, 19.696], [2.425, 1.131, 17.666], [0.655, 1.662, 19.77], [0.721, 7.865, 23.303], [2.438, 3.848, 11.988], [2.464, 5.379, 21.546], [9.463, 9.164, 22.937], [1.528, 3.645, 14.452], [0.781, 9.224, 19.161], [0.713, 10.306, 23.362], [8.135, 5.288, 17.816], [4.236, 10.565, 17.612], [4.233, 1.318, 19.623], [2.46, 0.131, 21.543], [0.711, 1.247, 21.836], [2.461, 3.911, 22.939], [6.053, 2.255, 14.678], [5.965, 7.91, 21.347], [2.56, 6.444, 17.732], [0.821, 5.65, 12.995], [5.111, 10.272, 10.867], [9.854, 7.444, 13.838], [10.163, 2.884, 15.676], [5.683, 1.836, 17.455], [2.863, 2.87, 16.095], [6.534, 7.674, 15.85], [5.359, 10.487, 13.396], [8.254, 6.962, 12.328], [5.792, 6.828, 17.707], [2.65, 7.843, 15.597], [7.753, 0.227, 17.564], [7.195, 5.429, 15.98]]}, "notes_on_the_results": {"known_limit": "Where our DFT code holds a lanthanide's 4f shell in the core, it uses pslibrary's PAW files with an added f projector. That projector was set by agreement with VASP, so a repeat in VASP isn't wholly independent. "}, "run_times": ["melt and quench of 2 cells with the learned potential PET-MAD, 64 runs (158 atoms): 2,603 to 5,170 s each on 4 vCPUs (AMD EPYC, Intel Xeon).", "r²SCAN relaxation in our DFT code, 127 runs (158 atoms): 119 to 779 s each on 16 vCPUs (AMD EPYC, Intel Xeon).", "HSE06 single point in our DFT code, 4 runs (158 atoms): 431 to 1,361 s each on 16 vCPUs (AMD EPYC, Intel Xeon)."]}